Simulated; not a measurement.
{"series": "The residual resistivity of amorphous Ir–Ta–N with about 40 at.% N", "what_changes": "the share of Ta, in place of Ir", "about": "These values are gathered from the members' own records, and the series may have further members that aren't given here. A pair of members is compared in the methods that have both. The methods disagree on it if two put it in opposite orders, each by more than any stated margin, and it's otherwise too close to tell if one is within that margin. Signs are counted likewise. A percentage is null where the mean size is within the margin. Agreement between methods doesn't show that they're right.", "quantities": [{"quantity": "the residual resistivity, in µΩ·cm", "methods_and_checks": ["The Kubo–Greenwood formula on plane-wave DFT in VASP, with our own extrapolation from an added scattering rate η to none, in three glasses of about 140 atoms that a learned potential quenched, with their atoms at rest after relaxations by a learned potential and then PBEsol. The cells' scatter leaves a value unsure by several per cent or more, in all the methods alike, so close members' order is unsure. We haven't tested the size of the glass's cell, or the speed of its quench. This method missed its lab check on glasses. r²SCAN (or PBEsol, for one with moments) was off by a factor of 1.5 on average, where our limit for passing is 1.35, against the measured resistivities of 14 amorphous alloys of transition metals with Si, Al or N. It was too low for 12 of them, and sevenfold too low for the richest in Si. It also put two of Ti with Si in the wrong order, among three pairs that differ only in composition. All were of two elements, only one had N, and none had Cu, Ru, Rh, Ir, B, C, O or two transition metals."], "members": [{"member": "12.1 at.% Ta", "note": "Up to 14 of a cell's light atoms ended within 1.6 Å of another, and so are bonded to each other. Its elements have begun to part, on the scale of the whole cell, so the value may depend on the cell's size. A relaxation stopped early, with forces of up to 0.60 eV/Å and pressures of up to 0.1 GPa.", "r²SCAN": 236.0, "PBEsol": 221.0, "LDA": 219.0}, {"member": "24.3 at.% Ta", "note": "Above about 300 µΩ·cm, localisation and the functionals' too small gaps matter, so the true value may be far higher. Up to 4 of a cell's light atoms ended within 1.6 Å of another, and so are bonded to each other. Its elements have begun to part, on the scale of the whole cell, so the value may depend on the cell's size. A relaxation stopped early, with forces of up to 0.20 eV/Å and pressures of up to 0.2 GPa.", "r²SCAN": 383.0, "PBEsol": 346.0, "LDA": 341.0}, {"member": "35.7 at.% Ta", "note": "Above about 300 µΩ·cm, localisation and the functionals' too small gaps matter, so the true value may be far higher. Its elements have begun to part, on the scale of the whole cell, so the value may depend on the cell's size.", "r²SCAN": 418.0, "PBEsol": 377.0, "LDA": 370.0}], "agreement": {"margin": 10.0, "all methods": {"on_each_member's_sign": {"agree": 3, "disagree": 0}, "on_each_pair's_order": {"agree": 3, "disagree": 0}}, "PBEsol against r²SCAN": {"on_each_member's_sign": {"agree": 3, "disagree": 0}, "on_each_pair's_order": {"agree": 3, "disagree": 0}, "mean_difference": -31.0, "mean_absolute_difference_as_percent_of_the_mean_size": 9.0, "mean_absolute_difference_in_changes_between_members_as_percent_of_their_mean_size": 14.3}, "LDA against r²SCAN": {"on_each_member's_sign": {"agree": 3, "disagree": 0}, "on_each_pair's_order": {"agree": 3, "disagree": 0}, "mean_difference": -35.7, "mean_absolute_difference_as_percent_of_the_mean_size": 10.3, "mean_absolute_difference_in_changes_between_members_as_percent_of_their_mean_size": 17.0}}}]}